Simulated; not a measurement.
{"formula": "ZrSi2", "space_group": "Pnma", "property": "electric field gradients and quadrupole couplings", "method": {"name": "r²SCAN", "program": "dft", "known_error": "In our tests on 74 crystals, 83 quadrupole couplings of various elements lay typically 10% from the measured ones, and within 25% four times in five, though small ones can be far off."}, "notes": ["The gradients are for atoms at rest. Vzz is the tensor's principal value of largest size. A coupling is the size of eQVzz/h, for the isotope's tabulated quadrupole moment Q (Stone, IAEA, INDC(NDS)-0833, 2021). A site's number counts its element's sites in the structure's order."], "caution": "Some of these results are doubtful; see the notes after them.", "values": {"sites": {"Zr": {"Vzz_1e21_V_per_m2": 4.72, "asymmetry": 0.29, "Vzz_axis": "at 60° to its shortest bond (to Si)", "isotope": "91Zr", "quadrupole_coupling_size_MHz": 20.1, "highest_NQR_line_MHz": 5.93}, "Si1": {"Vzz_1e21_V_per_m2": -4.25, "asymmetry": 0.62}, "Si2": {"Vzz_1e21_V_per_m2": -3.1, "asymmetry": 0.81}}}, "structure": {"cell": {"a": 6.112, "b": 3.624, "c": 9.214}, "sites": [["Zr", "4c", 0.1674, 0.25, 0.129], ["Si", "4c", 0.1279, 0.25, 0.4368], ["Si", "4c", 0.167, 0.25, 0.8243]], "relaxed_in": "r²SCAN", "starting_structure": "a calculated one from the Alexandria database"}, "ground_state": {"method": "r²SCAN", "program": "dft", "energy_above_hull_meV_per_atom": 64, "magnetic_order": "none"}, "notes_on_the_results": {"notes": ["At Si1 and Si2, a coarser mesh of k-points may change the gradient by up to a quarter, or by 0.04 × 10²¹ V/m² where it is small.", "Where the asymmetry is near 1, Vzz's sign and axis say little.", "The remaining notes are on the crystal's structure and ground state.", "The crystal lies 64 meV per atom above another structure of this formula, a measured one (COD 1532424) in space group Cmcm."]}, "run_times": {"this_property": ["r²SCAN single point with electric field gradients (12 atoms, 910 k-points): 7 s on 16 vCPUs (AMD EPYC).", "r²SCAN single point with electric field gradients (12 atoms, 432 k-points): 24 s on 4 vCPUs (Intel Xeon).", "Together these used 3.5 vCPU-minutes."]}}